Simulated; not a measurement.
{"formula": "Ca(N3)2·2H2O", "space_group": "P2_1/c", "property": "one free layer's structure and bands, and the energy to peel it off the crystal", "method": {"name": "r²SCAN+rVV10, with HSE06 for the gap that is marked so", "program": "dft", "known_error": "In our tests its exfoliation energies lay within the wide scatter of measurements for three crystals and 35% under the one measurement for a fourth, the gaps of 11 monolayers were on average a fifth narrower than tunnelling spectra give on a substrate (which itself narrows them), and the ionisation energies of three dichalcogenides were within 0.15 eV of the usual values on a substrate, so that with the narrow gaps their affinities came out 0.4 to 0.6 eV too large, while wide-gap BN's ionisation energy was 1.5 eV too small. Those tests were all without HSE06."}, "notes": ["The layers touch through hydrogen atoms and may be held by hydrogen bonds, which hold none of the crystals in our tests.", "X lies along the layer's a, and Y along its b.", "The layer's values leave out spin–orbit coupling.", "The shortest contact between the crystal's layers is N–H.", "The layer was relaxed with about 14 Å of vacuum between its images, keeping its symmetry, and wasn't tested for distortions or unstable vibrations. Its cell is converged to about 0.3% by its stress, with any steps made between relaxations in fixed cells.", "The space group and the ground state are the bulk crystal's, as are the sizes of the errors in the later notes, though their warnings about the method hold for the layer too.", "The remaining notes are on the crystal's structure and ground state.", "r²SCAN makes azides too stable beside N₂. So an azide can seem stable though the real one would release energy by giving off N₂.", "The gap in r²SCAN+rVV10 is typically 20 to 30% too narrow, by our tests."], "caution": "Some of these results are doubtful; see the notes after them.", "structure": {"free_layer": {"layer_group_in_its_standard_setting": "p2/b11", "cell": {"a": 5.984, "b": 7.791, "gamma": 90.0}, "columns": ["element", "x", "y", "height_Å"], "atoms": [["Ca", 0.25, 0.6849, 0.0], ["Ca", 0.75, 0.3151, 0.0], ["O", 0.4115, 0.4369, -1.24], ["O", 0.9115, 0.5631, -1.24], ["O", 0.0885, 0.4369, 1.24], ["O", 0.5885, 0.5631, 1.24], ["N", 0.0725, 0.2215, -1.449], ["N", 0.5725, 0.7785, -1.449], ["N", 0.0928, 0.0702, -1.424], ["N", 0.5928, 0.9298, -1.424], ["N", 0.1058, 0.922, -1.402], ["N", 0.6058, 0.078, -1.402], ["N", 0.3942, 0.922, 1.402], ["N", 0.8942, 0.078, 1.402], ["N", 0.4072, 0.0702, 1.424], ["N", 0.9072, 0.9298, 1.424], ["N", 0.4275, 0.2215, 1.449], ["N", 0.9275, 0.7785, 1.449], ["H", 0.4517, 0.4795, -2.111], ["H", 0.9517, 0.5205, -2.111], ["H", 0.297, 0.3431, -1.383], ["H", 0.797, 0.6569, -1.383], ["H", 0.203, 0.3431, 1.383], ["H", 0.703, 0.6569, 1.383], ["H", 0.0483, 0.4795, 2.111], ["H", 0.5483, 0.5205, 2.111]], "relaxed_in": "r²SCAN+rVV10"}, "bulk_crystal": {"cell": {"a": 7.819, "b": 6.017, "c": 11.688, "beta": 111.74}, "sites": [["Ca", "4e", 0.1693, 0.2465, 0.4879], ["O", "4e", 0.0111, 0.0883, 0.6168], ["O", "4e", 0.1361, 0.5822, 0.6108], ["N", "4e", 0.2015, 0.5727, 0.3546], ["N", "4e", 0.3214, 0.1124, 0.3404], ["N", "4e", 0.3599, 0.6027, 0.373], ["N", "4e", 0.3583, 0.5846, 0.0992], ["N", "4e", 0.4816, 0.1003, 0.3707], ["N", "4e", 0.486, 0.1261, 0.1093], ["H", "4e", 0.0743, 0.7013, 0.8718], ["H", "4e", 0.0898, 0.0423, 0.7012], ["H", "4e", 0.1881, 0.5215, 0.6952], ["H", "4e", 0.229, 0.6942, 0.6089]], "relaxed_in": "r²SCAN+rVV10", "starting_structure": "a measured one from the Crystallography Open Database"}}, "values": {"exfoliation_energy_meV_per_Å2": 35.3, "exfoliation_energy_meV_per_atom": 64, "exfoliation_energy_without_relaxing_the_layer_meV_per_Å2": 45.2, "layer_band_gap_eV": 4.5, "layer_gap_is_direct": null, "layer_least_direct_gap_eV": 4.55, "layer_least_direct_gap_at": "Γ", "layer_band_gap_hse06_eV": 4.98, "layer_ionisation_energy_eV": 5.48, "layer_electron_affinity_eV": 0.98, "layer_magnetic_order": "none", "layer_thickness_between_outermost_nuclei_Å": 4.22, "layer_strain_when_freed_percent": {"least": -0.5, "greatest": -0.4}, "layer_spacing_in_the_crystal_Å": 5.43, "shortest_contact_between_layers_Å": 1.82}, "ground_state": {"method": "r²SCAN+rVV10", "program": "dft", "energy_above_hull_meV_per_atom": 239, "magnetic_order": "none"}, "notes_on_the_results": {"notes": ["The layer's gap comes out indirect, with its valence top at Y and its conduction bottom at Γ, but by under 0.1 eV, too little for the method to settle.", "In HSE06, by the DFT code, at the same positions and without spin–orbit coupling, the layer's gap is 4.98 eV, direct or nearly so. The crystal's gap in HSE06 is 5.62 eV.", "The lowest empty level lies so near the vacuum's that it may be a diffuse state, which spreads out from the layer's faces. Its depth, and so the gap and the affinity, can depend much on the functional."]}, "run_times": {"this_property": ["r²SCAN+rVV10 single point, 16 runs: from 10 s (26 atoms, 12 k-points, cell with vacuum) to 24 s (52 atoms, 36 k-points) on 16 vCPUs (AMD EPYC), summing to 4.8 min.", "r²SCAN+rVV10 single point (26 atoms, 12 k-points, cell with vacuum): 18 s on 4 vCPUs (AMD EPYC).", "r²SCAN+rVV10 relaxation in a fixed cell, 9 runs: from 12 s (26 atoms, 12 k-points, cell with vacuum, 5 steps) to 53 s (52 atoms, 36 k-points, 11 steps) on 16 vCPUs (AMD EPYC), summing to 4.3 min.", "r²SCAN+rVV10 single point with band energies, 2 runs (26 atoms, 12 k-points, cell with vacuum): 17 s (bands at 31 k-points) and 24 s (bands at 57 k-points) on 16 vCPUs (AMD EPYC).", "HSE06 single point with band energies (26 atoms, 8 k-points, bands at 2 k-points, cell with vacuum): 20 s on 32 vCPUs (AMD EPYC).", "HSE06 single point with band energies (52 atoms, 12 k-points, bands at 5 k-points): 28 s on 16 vCPUs (AMD EPYC).", "Together these used 2.9 vCPU-hours."]}}